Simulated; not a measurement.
{"formula": "HfFeGa5", "space_group": "P4/mmm", "property": "altermagnetism and spin splitting", "method": {"name": "r²SCAN", "program": "dft", "known_error": "Its classing of a given order agreed with a second analysis for all 137 antiferromagnets in our tests, so it is as sure as the calculated order and structure."}, "notes": ["In the calculated order, spins are opposed in all of the Fe–Fe pairs at 4.10 Å and in none at 5.79 Å. The real crystal's pattern can be another.", "The values leave out spin–orbit coupling.", "The remaining notes are on the crystal's structure and ground state.", "r²SCAN puts the magnetic metals Cr, Fe and Co too low in energy beside many of their compounds, so one that has been made can seem unstable, most of all where that element is among its competing phases.", "r²SCAN can give a metal moments that are too large, or that the real one lacks, and can choose the wrong order."], "values": {"is_altermagnet": false, "largest_spin_moment_within_a_sphere_μB": 1.74}, "structure": {"cell": {"a": 4.097, "c": 6.656}, "sites": [["Hf", "1a", 0, 0, 0], ["Fe", "1b", 0, 0, 0.5], ["Ga", "1c", 0.5, 0.5, 0], ["Ga", "4i", 0, 0.5, 0.3032]], "relaxed_in": "r²SCAN", "starting_structure": "a calculated one from the Alexandria database"}, "ground_state": {"method": "r²SCAN", "program": "dft", "energy_above_hull_meV_per_atom": 13, "magnetic_order": "antiferromagnetic"}, "notes_on_the_results": {"notes": ["It isn't an altermagnet, since a translation takes one spin's atoms to the other's, which makes the two spins' bands the same at every k-point. None of the orders that were searched is one."]}}